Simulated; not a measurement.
{"formula": "SnP2", "space_group": "Cmmm", "property": "orbital make-up of the electronic states", "method": {"name": "r²SCAN, with Löwdin's projections of the states", "program": "our DFT code", "known_error": "In our tests on 61 crystals, our DFT code and VASP agreed within 0.05 eV on a centre and 1 point on a share nine times in ten, but another choice of orbitals often changes a share by 10 to 60% of itself, and typically moves a centre by 0.1 eV, or by 0.3 for an early metal's d and 0.7 for a metal's p."}, "notes": ["Our DFT code projects the states on free atoms' orbitals, made orthogonal by Löwdin's method, and our own script averages over energy, so counts and shares are approximate.", "A shell's centre is the mean energy of the middle 80% of its filled states, over all its element's atoms, and its marks are the means around their 10% and 90% points. Its count includes its share of the bonds, so a formally empty shell has one too.", "Energies are from the Fermi level, and states are counted down to −17 eV. A shell may have gaps between its marks, so its centre is a mean and needn't be a level. Weight in a distant band can pull a mark far out, and the centre too.", "Densities of states are of both spins, and are converged to about 5%, except beside narrow peaks and in dips. Those at the Fermi level are averaged over about 0.1 eV, so beside a steep edge they take in its tail.", "The rest of the states lies in shells that aren't named, such as most elements' outer s, or in no orbital, as between the atoms.", "These states are calculated without spin–orbit coupling, which would split Sn 5p."], "caution": "The crystal's structure or ground state is in some doubt; see the notes after the results.", "values": {"filled_shells": {"Sn 5s": {"electrons_per_atom": 1.6, "centre_eV": -6.86, "lower_mark_eV": -10.0, "upper_mark_eV": -1.7}, "Sn 5p": {"electrons_per_atom": 2.2, "centre_eV": -3.63, "lower_mark_eV": -9.4, "upper_mark_eV": -0.9}, "P 3p": {"electrons_per_atom": 3.4, "centre_eV": -4.58, "lower_mark_eV": -10.0, "upper_mark_eV": -1.3}}, "states_at_the_fermi_level_per_eV_per_atom": 0.35, "mean_states_per_eV_per_atom_in_ranges_from_the_fermi_level": {"−1.5 to 0 eV": 0.31, "−0.3 to 0 eV": 0.37, "0 to 0.3 eV": 0.33, "0 to 1.5 eV": 0.31}, "shares_at_the_fermi_level_percent": {"P 3p": 51, "Sn 5p": 20, "Sn 5s": 18, "the rest": 11}, "states_at_the_fermi_level_per_eV_per_atom_of_its_element": {"Sn 5s": 0.18, "Sn 5p": 0.21, "P 3p": 0.27}}, "structure": {"cell": {"a": 3.21, "b": 9.979, "c": 4.42}, "sites": [["Sn", "2a", 0, 0, 0], ["P", "4j", 0, 0.1781, 0.5]], "relaxed_in": "r²SCAN", "starting_structure": "a calculated one from the Alexandria database"}, "ground_state": {"method": "r²SCAN", "program": "our DFT code", "energy_above_hull_meV_per_atom": 80, "magnetic_order": "none"}, "notes_on_the_results": {"notes": ["Within 1.5 eV of the Fermi level the density of states, per eV and atom and averaged over about 0.1 eV, is highest (0.40) at −0.30 eV. Within 1.5 eV of the Fermi level it is lowest (0.26) at −0.90 eV.", "The remaining notes are on the crystal's structure and ground state.", "The crystal lies 80 meV per atom above another structure of this formula, one built by analogy with a form of SiP₂, in space group Pa-3."]}, "run_times": {"this_property": ["Our DFT code, r²SCAN single point with density of states (3 atoms, 1,152 k-points, 6,615-point k-mesh for the density of states): 40 s on 4 vCPUs (Intel Xeon)."]}}